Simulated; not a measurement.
{"formula": "RbPuGeSe3", "space_group": "P2_1/m", "property": "Bader charges", "method": {"name": "r²SCAN+rVV10, with Bader's analysis of the density", "program": "our DFT code", "known_error": "In our tests on over 100 crystals, our DFT code's and VASP's mean charges of an element differed by 0.01 e in the median, and by about 0.3 e at most, in perchlorates, where our DFT code's match a calculation with all the electrons."}, "notes": ["Sites are numbered by element in the order of the structure's list, and are given only where an element's atoms differ by 0.05 e or more.", "A Bader charge is not an oxidation state: in a salt it's usually smaller, and in an alloy it also counts how the atoms share the space.", "Our own script averages the atoms' charges, and gives any maximum of the density on a bond between two like atoms of a non-metal or metalloid to those atoms.", "The values leave out spin–orbit coupling.", "The remaining notes are on the crystal's structure and ground state.", "A partly filled 5f shell has several states in r²SCAN, and a calculation can end in one that is up to 0.1 eV per atom above the lowest, with another gap and another ranking of the magnetic orders.", "r²SCAN puts the filled 5f levels of plutonium too high and the empty ones too low, so the real gap may be much wider than r²SCAN's.", "The ground state's two gaps alone don't show whether spin–orbit coupling has inverted the bands.", "With spin–orbit coupling a gap in r²SCAN+rVV10 is usually too narrow, unless the bands are inverted, so it needn't be nearer the real one than the gap without.", "r²SCAN+rVV10 can choose the wrong magnetic order, or give one to a crystal that really has none."], "caution": "The crystal's structure or ground state is in some doubt; see the notes after the results.", "values": {"mean_charges_e": {"Rb": 0.81, "Pu": 1.72, "Ge": 0.57, "Se": -1.03}, "charges_of_unlike_sites_e": {"Se1": -1.0, "Se2": -1.21, "Se3": -0.89}, "mean_basin_volumes_Å3": {"Rb": 28.3, "Pu": 21.5, "Ge": 19.8, "Se": 37.4}}, "structure": {"cell": {"a": 8.746, "b": 4.067, "c": 11.242, "beta": 108.07}, "sites": [["Rb", "2e", 0.2428, 0.25, 0.287], ["Pu", "2e", 0.6445, 0.25, 0.1582], ["Ge", "2e", 0.1247, 0.25, 0.5574], ["Se", "2e", 0.1004, 0.25, 0.768], ["Se", "2e", 0.6014, 0.25, 0.8923], ["Se", "2e", 0.6759, 0.25, 0.4276]], "relaxed_in": "r²SCAN+rVV10", "starting_structure": "a calculated one from the Alexandria database"}, "ground_state": {"method": "r²SCAN+rVV10", "program": "our DFT code", "energy_above_hull_meV_per_atom": 47, "magnetic_order": "ferromagnetic", "kind_of_order_is_decided_in_this_method": false}, "notes_on_the_results": {"notes": ["The basins leave out 4% of the cell, where the density is under 0.001 electrons per bohr³.", "The remaining notes are on the crystal's structure and ground state.", "The ground state's moments on plutonium are the spins alone, without the orbital moments that spin–orbit coupling brings. The real moments on plutonium, and their order, may be quite different, or they may vanish.", "The magnetic order is undecided, since the lowest states are too close to rank with confidence.", "The gap depends on the order: in r²SCAN+rVV10 and on the same k-points, another state, with opposed spins and no net moment, has a gap that is 0.07 eV wider."]}, "run_times": {"this_property": ["Our DFT code, r²SCAN+rVV10 single point with Bader charges (24 atoms, 60 k-points, spin-polarised): 11 min on 16 vCPUs (Intel Xeon)."]}}